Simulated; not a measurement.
{"formula": "ZnCl2", "space_group": "P4_2/nmc", "property": "lattice thermal conductivity", "of": {"temperature_K": 600}, "method": {"name": "the phonons' Boltzmann equation with three-phonon, four-phonon and isotope scattering, and wave-like tunnelling between branches, on forces from r²SCAN+rVV10", "program": "The DFT code, phono3py 4.13 and FourPhonon 1.3, with our own scripts for the force constants", "known_error": "In our tests near 300 K, some in PBEsol, crystals that were too anharmonic for this method or had imaginary modes came out at 0.3 to 4 times the measured value."}, "notes": ["Wavevectors q are in the reciprocal axes of the conventional cell.", "The remaining notes are on the crystal's structure and ground state.", "The gap of a halide in r²SCAN+rVV10 is typically 25 to 35% too narrow, by our tests."], "caution": "Some of these results are doubtful; see the notes after them.", "values": {"conductivity_W_per_m_K": null}, "structure": {"origin_choice": 2, "cell": {"a": 3.661, "c": 10.553}, "sites": [["Zn", "2a", 0.75, 0.25, 0.75], ["Cl", "4d", 0.25, 0.25, 0.1222]], "relaxed_in": "r²SCAN+rVV10", "starting_structure": "a calculated one from the Materials Project"}, "ground_state": {"method": "r²SCAN+rVV10", "program": "dft", "energy_above_hull_meV_per_atom": 0, "magnetic_order": "none"}, "notes_on_the_results": {"notes": ["The conductivity isn't settled, since in displacements as large as thermal motion's at 600 K the cubic forces are 33.7% of the harmonic ones, and we trust force constants of the lattice at rest only up to 30%. Its phonons' widths are on average 7.3% of their frequencies. The fitted force constants give no imaginary phonon.", "The solution itself came to 1.18 W/(m K), as a mean over directions. That and the figures below may be far off, and count as no values. In our tests, crystals that were too anharmonic mostly came out at 0.4 to 0.9 times their measured conductivities, but CuI at 4 times. The force constants were fitted to the forces in 108 randomly displaced supercells, with Born charges found by perturbation theory with r²SCAN.", "By direction, the solution came to 1.63 W/(m K) in the plane of a and b, and 0.28 along c. The lowest isn't settled, since much of it is tunnelling between modes, which this method overestimates across weakly bound layers or chains.", "The heat capacity is 1.72 MJ/(m³ K). In displacements as large as classical thermal motion's, the cubic forces are 34% of the harmonic ones. The strongest bonds set that figure, which says little of a loosely held atom. Over all the modes, most of which carry little heat, the phonons' widths are on average 7.3% of their frequencies, and would be 2.8% without four-phonon scattering. Four-phonon collisions make 45% of the scattering of those that carry the heat.", "Half of the heat is carried by phonons below 55 cm⁻¹, and nine tenths below 102, in a spectrum that reaches 323 and whose widest gap runs from 154 to 243. Half is carried by free paths of over 3.8 nm, in modes that hold 5.1% of the heat capacity. Half is carried by phonons that are faster than 2.1 km/s, and half by those that live longer than 1.5 ps. These medians follow whichever modes still carry the heat, so more scattering can raise them.", "By frequency, 32% of the heat is carried below 40 cm⁻¹, and from there, in steps of 20 cm⁻¹, the shares are 25, 21, 11 and 6%, with 5% above 120. By branch, counted from the lowest at each wavevector, the first 6 carry 17, 17, 21, 14, 9 and 7%, and the other 12 together 14%.", "These are the 8 modes with the largest shares of the heat on this mesh of 2,023 wavevectors, each with its number of equivalent wavevectors, its frequency, speed and lifetime, and their joint share: branch 3 at q = (1/17, 0, 0), ×4, 24 cm⁻¹, 4.3 km/s, 16 ps, 3.2%; branch 3 at q = (1/17, 0, 1/7), ×8, 26 cm⁻¹, 4.0 km/s, 7.8 ps, 2.2%; branch 2 at q = (2/17, 1/17, 1/7), ×16, 28 cm⁻¹, 3.3 km/s, 5.3 ps, 1.6%; branch 2 at q = (2/17, 1/17, 0), ×8, 26 cm⁻¹, 3.7 km/s, 7.3 ps, 1.4%; branch 2 at q = (1/17, 1/17, 1/7), ×8, 24 cm⁻¹, 2.8 km/s, 9.3 ps, 1.2%; branch 3 at q = (1/17, 1/17, 0), ×4, 25 cm⁻¹, 3.3 km/s, 11 ps, 1.1%; branch 3 at q = (1/17, 1/17, 1/7), ×8, 28 cm⁻¹, 3.1 km/s, 6.3 ps, 1.0%; branch 2 at q = (1/17, 1/17, 0), ×4, 23 cm⁻¹, 2.9 km/s, 11 ps, 0.9%. The modes nearest Γ also stand for the longer waves that the mesh misses, so their shares, and those of the lowest frequencies, depend on the mesh. The four-phonon rates are sampled at random, so the lifetime and share of a mode that is scattered mostly that way can be far off.", "It would be 104% higher without four-phonon scattering, 1% higher with one isotope of each element, and 4% lower by relaxation times, which treat every collision as resisting the flow. The rise without four-phonon scattering is more than those collisions' share suggests, partly since it rests on modes with little other scattering, which are sampled coarsely. Tunnelling between modes gives 14% of it, or 0.17 W/(m K), which is left out of the shares of the heat above. Our own correction for the longest sound waves, which phono3py's mesh samples poorly, gives 4% of the conductivity. In grains of 100 nm, whose walls scatter every phonon, it is 1.10 W/(m K), or 93% as much. That includes 0.17 W/(m K) of tunnelling, which was calculated again with the walls' scattering added to the modes' widths. Of the heat in those grains, tunnelling aside, half is carried below 56 cm⁻¹ and nine tenths below 104, and the lowest three branches carry 53%. Tunnelling isn't calculated again for the mean values without four-phonon scattering and with one isotope of each element, but is held at 0.17 W/(m K).", "By the fitted force constants, the lowest optical mode at Γ is 39 cm⁻¹, moving the atoms mostly perpendicular to c, with 57% of its kinetic energy on Zn and 43% on Cl; and the lowest mode of the waves that double the cell, at Z, is 22 cm⁻¹, moving the atoms mostly perpendicular to c, with 55% of its kinetic energy on Zn and 45% on Cl. Under 40 cm⁻¹ the fit can be off by tens of cm⁻¹, and can hide a weak instability. A mode can be low because its atoms are heavy, so these shares needn't show which atom is held most loosely.", "At 600 K its phonons are strongly damped. Heat then also shifts their frequencies, which is left out, and can change the value by a third or more.", "A separate calculation of its harmonic spectrum, by frozen waves, found no imaginary mode at its own wavevectors."]}, "run_times": {"this_property": ["Drawing of randomly displaced supercells: 1 s on 4 vCPUs (AMD EPYC).", "r²SCAN+rVV10 single point, 110 runs: from 6 s (24 atoms, 8 k-points) to 34 s (30 atoms, 8 k-points) on 4 vCPUs, summing to 32 min.", "r²SCAN+rVV10 single point, 2 runs (30 atoms, 10 k-points): 9 s each on 16 vCPUs (Intel Xeon).", "r²SCAN DFPT permittivity and Born charges with their ground state (6 atoms, 100 k-points, further k-points of its own for the field's response): 30 s on 4 vCPUs (Intel Xeon).", "phono3py and FourPhonon, phonon Boltzmann transport with three-phonon scattering and randomly sampled four-phonon processes, after a fit of force constants to given forces (6 atoms, 2,023 three-phonon q-points): 3.9 min on 16 vCPUs (AMD EPYC).", "Together these used 3.3 vCPU-hours."]}}